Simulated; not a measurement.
{"formula": "NbRu4Sn3", "space_group": "I4/mmm", "property": "magnetic ground state among collinear orders", "method": {"name": "r²SCAN", "program": "dft", "known_error": "On metals with no moment on V to Ni or in an f shell in our tests, it told rightly whether a magnet has a net moment or is an antiferromagnet in 4 of 7, gave moments to 7 of 18 that have no magnetic order, and made weak magnets' moments several times too large. Its competing phases and elements may have used any of our builds. Put on one zero, their energies agreed within 0.13 meV per atom in nine of ten, but about one magnetic run in fifty ended in another state."}, "notes": ["The moments are spins alone, and a site's is that within a sphere whose radius is about 0.4 of its atom's shortest bond.", "The values with spin–orbit coupling rest on a further run, with no atom moved and the spins started along c. All the others leave it out.", "The polarisation is averaged over about 0.1 eV."], "caution": "Some of these results are doubtful; see the notes after them.", "values": {"magnetic_order": "ferromagnetic", "kind_of_order_is_decided_in_this_method": false, "net_moment_μB_per_formula_unit": 0.91, "magnetisation_T": 0.082, "site_moments_μB": {"Ru": 0.24}, "spin_polarisation_at_fermi_level_percent": 78, "with_spin_orbit": {"sizes_of_spin_moments_μB": {"Ru": 0.25}, "net_spin_moment_μB_per_formula_unit": 0.95}, "without_it_on_the_same_k_points": {"sizes_of_spin_moments_μB": {"Ru": 0.25}, "net_spin_moment_μB_per_formula_unit": 0.96}, "list_of_orders": [{"order": "parallel spins", "energy_meV_per_magnetic_atom": 0}, {"order": "spins opposed in all of the Ru–Ru pairs at 3.11 Å, none at 3.19 Å and none at 3.21 Å", "energy_meV_per_magnetic_atom": 4.8}, {"order": "spins opposed in none of the Ru–Ru pairs at 3.11 Å, none at 3.19 Å and half at 3.21 Å", "energy_meV_per_magnetic_atom": 6.0}, {"order": "spins opposed in none of the Ru–Ru pairs at 3.11 Å, all at 3.19 Å and none at 3.21 Å", "energy_meV_per_magnetic_atom": 6.3}]}, "structure": {"cell": {"a": 4.559, "c": 12.542}, "sites": [["Nb", "2a", 0, 0, 0], ["Ru", "8g", 0, 0.5, 0.1233], ["Sn", "2b", 0, 0, 0.5], ["Sn", "4e", 0, 0, 0.2474]], "relaxed_in": "r²SCAN", "starting_structure": "a calculated one from the Alexandria database"}, "ground_state": {"method": "r²SCAN", "program": "dft", "energy_above_hull_meV_per_atom": 58}, "notes_on_the_results": {"notes": ["By their coarse meshes of k-points, the list's energies can be several meV off.", "The magnetic order is undecided, since the lowest states are too close to rank with confidence. One of them has opposed spins and no net moment, and the values are for another. DFT often gives a metal weak moments that the real one lacks, so this one's may not be real.", "This is the lowest state found from 14 collinear starts. The list's distances and energies, per Ru, are from rougher runs with fewer k-points, on the structure to which parallel spins first relaxed. With the two compared states relaxed and with the full k-points, the best other state (spins opposed in none of the pairs at 3.11 Å, none at 3.19 Å and half at 3.21 Å) lies 0.4 meV per Ru higher. The list leaves out further states, from +7.3 up.", "Parallel spins gain 7.8 meV per Ru by a distortion that changes the crystal's symmetry, to which an opposed order led, and the comparison allows for that.", "A distortion to a lower symmetry strains the crystal by up to 2.6%, which is averaged out in the structure that is given."]}}